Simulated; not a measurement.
{"material": "Pbcn V₂C(111) on P2₁/m MoTe₂(001)", "family": "joints between two conductors", "design": {"substrate": "MoTe2 P2_1/m", "film": "V2C", "fit": 1}, "method": "One abrupt interface between two stoichiometric slabs in vacuum, at 0 K, with the film strained to the substrate. Indices are on the axes of each space group's standard setting. Each crystal was relaxed beforehand in r²SCAN+rVV10 in VASP. The learned potential PET-MAD ranked its faces and endings, and with D3 chose the arrangement, and but for magnetic metals and some other magnets set the film's thinning and inner displacements and each slab's far face, which DFT holds as they are. r²SCAN+rVV10 in our DFT code (PAW, 480 eV, dipole correction) relaxed up to 6 Å on each side of the interface, and the same atoms of each slab alone, for up to three pairs of endings. The values are those of the pair with the highest work of separation less the cost of its two cuts, which is the potential's less what the bare slabs gain in DFT.", "check_against_measurements": {"summary": "The works were compared with published values for 30 pairs. The 6 pairs of solid elements, whose values rest on estimated surface energies, were 0.27 J/m² off (root mean square), but the 24 of a metal on a carbide, nitride or boride, mostly measured as liquid drops and then raised by 28% (the median by which the solid metals' calculated surface energies exceed their liquids' measured surface tensions), were 1.3 J/m² too high on average, and their differences hardly beat predicting none (1.15 against 1.26 J/m²). The work functions of 41 faces, nearly all of elements, were 0.31 eV off, and 0.11 eV too low on average. Works between other compounds, and the distance, are unchecked. About a fifth of the library was added after this comparison: most of its magnets, ordered alloys and semimetals, every crystal of over 24 atoms, and those with Pr, Nd or a noble gas.", "properties": {"work of separation": {"bar": "missed, with an error in a change of 1.18 J/m², against a bar of 0.45 and 1.44 for predicting no change", "least_change_taken_as_resolved": "1.45 J/m²"}, "contact potential": {"bar": "missed, with an error in a change of 0.41 eV, against a bar of 0.30 and 0.82 for predicting no change", "least_change_taken_as_resolved": "0.45 eV"}}}, "warnings": ["Nothing tests how far the two crystals would react in time, or whether this interface could be grown. Other faces, endings or oxygen contents can give very different values."], "caution": "Some of these results are doubtful; see the notes after them.", "substrate": {"formula": "MoTe2", "space_group": "P2_1/m", "lattice_lengths_A": [6.331, 3.497, 14.167], "face": "(001)", "cells_in_the_ending": 1, "outer_planes_before_relaxing": "Te, Te at 0.6 Å, Mo₂ at 2.1 Å", "on_the_relaxed_bare_face": "each element's outermost atom lies at a depth of 0.0 Å for Te and 1.9 Å for Mo", "bare_work_function_eV": 4.76}, "film": {"formula": "V2C", "space_group": "Pbcn", "lattice_lengths_A": [4.504, 5.737, 4.997], "face": "(111)", "cells_in_the_ending": 1, "outer_planes_before_relaxing": "V₂, V₂ at 0.9 Å, VC₂ at 1.3 Å, VC₂ at 1.9 Å", "on_the_relaxed_bare_face": "each element's outermost atom lies at a depth of 0.0 Å for V and 0.8 Å for C", "note": "The lattice lengths are the unstrained crystal's, and the bare levels the strained film's.", "bare_work_function_eV": 3.84}, "fit": "3 cells of V₂C(111) on 6 of MoTe₂(001), with [1-10] along [010], in 132.8 Å² and 216 atoms; the film is strained by +4.3% and −5.0% in the plane and +0.4% along its normal", "values": {"work_of_separation_J_per_m2": 1.88, "shortest_distance_across_A": 2.6, "contact_potential_eV": -0.92}, "standard_errors": {}, "definitions": {"work_of_separation_J_per_m2": "The energy to part the interface into two relaxed slabs, with the film still strained.", "shortest_distance_across_A": "The shortest distance between an atom of the substrate and one of the film.", "contact_potential_eV": "The film's work function less the substrate's, on the bare faces that join."}, "search": ["the learned potential PET-MAD, with D3's dispersion, relaxed 96 placings of 6 pairs of endings, and has a work of separation of 2.23 J/m² for this one", "MoTe₂ ends, before relaxing and in one cell of its face, in Te, Te at 0.6 Å, Mo₂ at 2.1 Å", "V₂C ends, before relaxing and in one cell of its face, in V₂, V₂ at 0.9 Å, VC₂ at 1.3 Å, VC₂ at 1.9 Å"], "other_endings": ["in the same DFT with MoTe₂ ending in another arrangement of the same planes, which ranks 0.00 J/m² behind: contact potential −0.93 eV and work of separation 1.88 J/m², with a bare work function of 4.77 eV for MoTe₂ and V–Te nearest across (its joined cell's furthest atom, of Te, moved 0.94 Å)", "in the same DFT with V₂C ending in V, V₂ at 0.6 Å, VC₂ at 1.0 Å, VC₂ at 1.6 Å (the cut goes through a plane of V₂, and leaves it partly filled, with V), which ranks 0.16 J/m² behind: contact potential −1.01 eV and work of separation 1.59 J/m², with a bare work function of 3.75 eV for V₂C and V–Te nearest across (its joined cell's furthest atom, of V, moved 0.82 Å)", "another pair of endings ties with the first, in this ranking or in the potential's alone, so its values could have come first"], "bonding": "shortest distance across 2.60 Å (V–Te, the film's atom first); contacts within 1.17 times their covalent radii and 0.7 Å of both atoms' shortest: V–Te 17.3 per nm² at 2.60–3.33 Å", "structure": {"cell_A": [[6.995, 0.0, 0.0], [0.0, 18.992, 0.0], [0.0, 0.0, 38.4]], "symbols": "Te Te Mo Mo Te Te Te Te Mo Mo Te Te Te Te Mo Mo Te Te Te Te Mo Mo Te Te Te Te Mo Mo Te Te Te Te Mo Mo Te Te Te Te Mo Mo Te Te Te Te Mo Mo Te Te Te Te Mo Mo Te Te Te Te Mo Mo Te Te Te Te Mo Mo Te Te Te Te Mo Mo Te Te V V C C V V C C V V V V V V C C V V C C V V V V V V C C V V C C V V V V V V C C V V C C V V V V V V C C V V C C V V V V V V C C V V C C V V V V V V C C V V C C V V V V V V C C V V C C V V V V V V C C V V C C V V V V V V C C V V C C V V V V V V C C V V C C V V V V V V C C V V C C V V V V", "substrate_atoms": 72, "positions_from_the_learned_potential_A": [[0.88, 5.04, 7.59], [2.63, 1.9, 8.16], [2.63, 4.38, 9.54], [0.87, 0.33, 9.74], [0.88, 2.8, 11.09], [2.62, 6.0, 11.69], [2.65, 3.49, 14.64], [0.94, 6.63, 15.02], [0.76, 4.13, 16.5], [2.32, 1.82, 16.69], [2.63, 5.65, 17.96], [0.83, 2.65, 18.78], [0.88, 11.37, 7.59], [2.63, 8.23, 8.16], [2.63, 10.71, 9.54], [0.87, 6.66, 9.74], [0.88, 9.13, 11.09], [2.62, 12.33, 11.69], [2.69, 9.75, 14.58], [0.96, 13.05, 15.21], [1.2, 10.6, 16.62], [2.55, 8.1, 16.69], [2.76, 12.01, 18.52], [1.03, 8.97, 18.7], [0.88, 17.7, 7.59], [2.63, 14.56, 8.16], [2.63, 17.04, 9.54], [0.87, 12.99, 9.74], [0.88, 15.46, 11.09], [2.62, 18.66, 11.69], [2.58, 16.22, 14.75], [0.77, 0.26, 15.06], [0.58, 16.84, 16.58], [2.91, 14.44, 16.68], [2.51, 18.29, 17.87], [0.9, 14.96, 18.43], [4.38, 5.04, 7.59], [6.12, 1.9, 8.16], [6.12, 4.38, 9.54], [4.37, 0.33, 9.74], [4.37, 2.8, 11.09], [6.12, 6.0, 11.69], [6.1, 3.4, 14.52], [4.51, 6.7, 15.24], [4.51, 4.15, 16.52], [6.29, 1.82, 16.72], [6.21, 5.74, 18.04], [4.28, 2.37, 18.49], [4.38, 11.37, 7.59], [6.12, 8.23, 8.16], [6.12, 10.71, 9.54], [4.37, 6.66, 9.74], [4.37, 9.13, 11.09], [6.12, 12.33, 11.69], [6.21, 9.96, 14.77], [4.34, 12.9, 15.03], [4.22, 10.5, 16.62], [6.48, 8.18, 16.68], [6.15, 11.97, 17.92], [4.51, 8.65, 18.51], [4.38, 17.7, 7.59], [6.12, 14.56, 8.16], [6.12, 17.04, 9.54], [4.37, 12.99, 9.74], [4.37, 15.46, 11.09], [6.12, 18.66, 11.69], [6.07, 16.06, 14.52], [4.34, 0.4, 15.24], [4.55, 16.88, 16.55], [5.93, 14.42, 16.64], [6.06, 18.38, 18.31], [4.44, 15.28, 18.65], [2.48, 3.95, 30.81], [0.05, 2.8, 30.6], [4.31, 4.46, 30.66], [0.65, 4.7, 30.79], [1.26, 6.53, 30.25], [5.93, 5.35, 30.13], [0.68, 0.99, 30.05], [4.09, 0.95, 30.06], [4.79, 2.78, 29.68], [2.36, 1.76, 29.45], [3.55, 5.58, 29.07], [1.19, 4.32, 28.7], [6.93, 1.76, 28.24], [6.83, 6.92, 28.01], [1.65, 2.54, 27.74], [5.14, 2.5, 27.74], [5.67, 4.44, 27.6], [3.38, 3.23, 27.22], [0.41, 5.15, 27.04], [3.89, 5.15, 27.08], [2.19, 0.72, 26.84], [2.12, 5.95, 26.57], [0.85, 3.38, 26.1], [5.6, 2.18, 25.83], [6.68, 5.95, 25.37], [4.28, 4.84, 25.12], [1.39, 6.74, 24.87], [4.9, 6.74, 24.88], [3.1, 2.34, 24.72], [0.82, 1.1, 24.34], [4.84, 3.04, 24.18], [1.33, 3.03, 24.17], [1.94, 4.94, 23.94], [6.53, 3.82, 23.66], [5.29, 1.27, 23.24], [5.36, 6.38, 22.94], [4.11, 3.82, 22.46], [1.68, 2.69, 22.21], [5.81, 4.61, 21.93], [2.28, 4.62, 21.99], [2.84, 6.54, 21.82], [0.52, 5.42, 21.47], [2.27, 0.97, 21.27], [5.85, 0.95, 21.25], [6.48, 2.79, 21.16], [4.03, 1.69, 21.0], [4.94, 5.51, 20.39], [2.94, 4.24, 20.2], [0.15, 16.61, 30.81], [4.71, 15.46, 30.6], [1.98, 17.12, 30.66], [5.32, 17.37, 30.79], [5.92, 0.2, 30.25], [3.6, 18.01, 30.13], [5.35, 13.65, 30.05], [1.76, 13.61, 30.06], [2.46, 15.45, 29.68], [0.03, 14.42, 29.45], [1.21, 18.24, 29.07], [5.85, 16.98, 28.7], [4.6, 14.42, 28.24], [4.49, 0.59, 28.01], [6.31, 15.2, 27.74], [2.81, 15.16, 27.74], [3.34, 17.1, 27.6], [1.05, 15.89, 27.22], [5.07, 17.81, 27.04], [1.56, 17.82, 27.08], [6.85, 13.38, 26.84], [6.78, 18.61, 26.57], [5.52, 16.04, 26.1], [3.27, 14.84, 25.83], [4.36, 18.61, 25.37], [1.94, 17.49, 25.12], [6.07, 0.4, 24.88], [2.58, 0.41, 24.9], [0.76, 15.0, 24.71], [5.46, 13.77, 24.32], [2.5, 15.71, 24.18], [6.0, 15.7, 24.14], [6.62, 17.6, 23.91], [4.21, 16.49, 23.69], [2.92, 13.93, 23.25], [3.06, 0.05, 22.98], [1.79, 16.5, 22.45], [6.36, 15.36, 22.15], [3.54, 17.29, 21.98], [6.98, 17.29, 21.92], [0.57, 0.22, 21.86], [5.25, 18.08, 21.37], [6.87, 13.57, 21.21], [3.43, 13.63, 21.27], [4.07, 15.46, 21.2], [1.6, 14.35, 20.92], [2.7, 18.21, 20.47], [0.72, 17.09, 20.09], [4.81, 10.28, 30.81], [2.38, 9.13, 30.6], [6.64, 10.79, 30.66], [2.99, 11.03, 30.79], [3.59, 12.86, 30.25], [1.27, 11.68, 30.13], [3.02, 7.32, 30.05], [6.43, 7.28, 30.06], [0.13, 9.12, 29.68], [4.69, 8.09, 29.45], [5.88, 11.91, 29.07], [3.52, 10.65, 28.7], [2.27, 8.09, 28.24], [2.16, 13.25, 28.01], [3.98, 8.87, 27.74], [0.48, 8.83, 27.74], [1.01, 10.77, 27.6], [5.71, 9.56, 27.22], [2.74, 11.48, 27.04], [6.23, 11.49, 27.08], [4.52, 7.05, 26.84], [4.45, 12.28, 26.57], [3.18, 9.71, 26.1], [0.94, 8.51, 25.83], [2.02, 12.28, 25.36], [6.6, 11.16, 25.1], [3.72, 13.07, 24.87], [0.23, 13.07, 24.88], [5.41, 8.67, 24.71], [3.12, 7.43, 24.32], [0.15, 9.37, 24.16], [3.64, 9.36, 24.16], [4.26, 11.27, 23.93], [1.84, 10.16, 23.65], [0.57, 7.58, 23.23], [0.68, 12.7, 22.93], [6.39, 10.12, 22.39], [4.02, 9.02, 22.19], [1.12, 10.93, 21.92], [4.57, 10.97, 21.99], [5.17, 12.88, 21.84], [2.83, 11.76, 21.34], [4.56, 7.26, 21.25], [1.09, 7.27, 21.24], [1.77, 9.1, 21.23], [6.26, 8.06, 20.78], [0.29, 11.81, 20.37], [4.86, 10.78, 20.07]], "relaxed_positions_A": [[0.88, 5.04, 7.59], [2.63, 1.9, 8.16], [2.63, 4.38, 9.54], [0.87, 0.33, 9.74], [0.88, 2.8, 11.09], [2.62, 6.0, 11.69], [2.61, 3.32, 14.73], [0.94, 6.48, 15.22], [0.91, 3.98, 16.7], [2.34, 1.66, 16.84], [2.6, 5.57, 18.23], [0.81, 2.44, 18.94], [0.88, 11.37, 7.59], [2.63, 8.23, 8.16], [2.63, 10.71, 9.54], [0.87, 6.66, 9.74], [0.88, 9.13, 11.09], [2.62, 12.33, 11.69], [2.64, 9.67, 14.75], [0.93, 12.88, 15.4], [0.95, 10.37, 16.72], [2.53, 8.02, 16.87], [2.71, 11.87, 18.6], [0.95, 8.82, 18.86], [0.88, 17.7, 7.59], [2.63, 14.56, 8.16], [2.63, 17.04, 9.54], [0.87, 12.99, 9.74], [0.88, 15.46, 11.09], [2.62, 18.66, 11.69], [2.58, 16.04, 14.8], [0.76, 0.13, 15.21], [0.65, 16.62, 16.66], [2.86, 14.34, 16.84], [2.49, 18.14, 18.06], [0.91, 14.83, 18.6], [4.38, 5.04, 7.59], [6.12, 1.9, 8.16], [6.12, 4.38, 9.54], [4.37, 0.33, 9.74], [4.37, 2.8, 11.09], [6.12, 6.0, 11.69], [6.09, 3.37, 14.8], [4.41, 6.56, 15.39], [4.28, 4.02, 16.72], [6.29, 1.7, 16.87], [6.21, 5.57, 18.19], [4.28, 2.2, 18.67], [4.38, 11.37, 7.59], [6.12, 8.23, 8.16], [6.12, 10.71, 9.54], [4.37, 6.66, 9.74], [4.37, 9.13, 11.09], [6.12, 12.33, 11.69], [6.19, 9.7, 14.76], [4.35, 12.74, 15.26], [4.39, 10.24, 16.7], [6.38, 8.03, 16.83], [6.1, 11.9, 18.14], [4.49, 8.5, 18.72], [4.38, 17.7, 7.59], [6.12, 14.56, 8.16], [6.12, 17.04, 9.54], [4.37, 12.99, 9.74], [4.37, 15.46, 11.09], [6.12, 18.66, 11.69], [6.04, 15.95, 14.63], [4.34, 0.26, 15.41], [4.46, 16.68, 16.66], [5.96, 14.34, 16.81], [6.04, 18.18, 18.39], [4.42, 15.14, 18.81], [2.53, 3.86, 31.01], [0.1, 2.71, 30.79], [4.36, 4.36, 30.86], [0.7, 4.61, 30.99], [1.31, 6.44, 30.45], [5.98, 5.26, 30.33], [0.73, 0.9, 30.25], [4.14, 0.86, 30.26], [4.84, 2.69, 29.88], [2.41, 1.67, 29.65], [3.59, 5.49, 29.27], [1.24, 4.22, 28.9], [6.98, 1.67, 28.44], [6.87, 6.82, 28.21], [1.7, 2.44, 27.94], [5.19, 2.4, 27.94], [5.72, 4.35, 27.8], [3.43, 3.14, 27.42], [0.46, 5.05, 27.24], [3.94, 5.06, 27.28], [2.24, 0.63, 27.03], [2.17, 5.85, 26.77], [0.9, 3.28, 26.3], [5.65, 2.08, 26.03], [6.71, 5.84, 25.55], [4.29, 4.72, 25.31], [1.41, 6.64, 25.07], [4.92, 6.63, 25.07], [3.15, 2.23, 24.89], [0.84, 1.01, 24.55], [4.89, 2.95, 24.37], [1.37, 2.94, 24.37], [2.0, 4.85, 24.13], [6.58, 3.73, 23.87], [5.34, 1.17, 23.44], [5.42, 6.26, 23.14], [4.14, 3.73, 22.65], [1.71, 2.56, 22.42], [5.85, 4.51, 22.12], [2.3, 4.51, 22.21], [2.88, 6.44, 22.01], [0.56, 5.31, 21.61], [2.31, 0.86, 21.46], [5.88, 0.84, 21.43], [6.48, 2.7, 21.35], [4.06, 1.58, 21.2], [4.97, 5.4, 20.56], [2.88, 4.08, 20.41], [0.2, 16.52, 31.01], [4.76, 15.37, 30.79], [2.03, 17.02, 30.86], [5.37, 17.27, 30.99], [5.97, 0.11, 30.45], [3.65, 17.92, 30.33], [5.4, 13.56, 30.25], [1.81, 13.52, 30.26], [2.51, 15.35, 29.88], [0.08, 14.33, 29.65], [1.26, 18.15, 29.27], [5.9, 16.88, 28.9], [4.65, 14.33, 28.44], [4.54, 0.49, 28.21], [6.36, 15.1, 27.94], [2.86, 15.06, 27.94], [3.39, 17.01, 27.8], [1.1, 15.8, 27.42], [5.12, 17.72, 27.24], [1.61, 17.72, 27.28], [6.9, 13.29, 27.03], [6.83, 18.52, 26.77], [5.56, 15.94, 26.3], [3.32, 14.75, 26.03], [4.4, 18.49, 25.55], [1.96, 17.38, 25.31], [6.09, 0.3, 25.07], [2.6, 0.3, 25.1], [0.8, 14.88, 24.88], [5.49, 13.67, 24.51], [2.54, 15.61, 24.36], [6.04, 15.6, 24.33], [6.68, 17.51, 24.09], [4.25, 16.4, 23.88], [2.95, 13.83, 23.43], [3.1, -0.08, 23.2], [1.82, 16.4, 22.62], [6.39, 15.23, 22.36], [3.57, 17.19, 22.17], [7.0, 17.17, 22.11], [0.61, 0.12, 22.02], [5.28, 17.97, 21.55], [6.92, 13.45, 21.39], [3.48, 13.51, 21.43], [4.07, 15.36, 21.4], [1.65, 14.23, 21.1], [2.74, 18.13, 20.65], [0.71, 16.94, 20.28], [4.86, 10.19, 31.01], [2.43, 9.04, 30.79], [6.69, 10.69, 30.86], [3.03, 10.94, 30.99], [3.64, 12.77, 30.45], [1.31, 11.59, 30.33], [3.06, 7.23, 30.25], [6.47, 7.19, 30.26], [0.18, 9.02, 29.88], [4.74, 8.0, 29.65], [5.93, 11.82, 29.27], [3.57, 10.55, 28.9], [2.32, 8.0, 28.44], [2.21, 13.15, 28.21], [4.03, 8.77, 27.94], [0.53, 8.73, 27.94], [1.06, 10.68, 27.8], [5.76, 9.47, 27.42], [2.79, 11.39, 27.24], [6.27, 11.39, 27.28], [4.57, 6.96, 27.03], [4.5, 12.19, 26.77], [3.23, 9.61, 26.3], [0.99, 8.41, 26.03], [2.05, 12.17, 25.54], [6.61, 11.04, 25.29], [3.74, 12.97, 25.07], [0.25, 12.96, 25.06], [5.46, 8.56, 24.89], [3.15, 7.34, 24.53], [0.2, 9.27, 24.34], [3.69, 9.26, 24.35], [4.31, 11.18, 24.12], [1.89, 10.05, 23.84], [0.62, 7.48, 23.41], [0.74, 12.57, 23.13], [6.43, 10.03, 22.59], [4.04, 8.92, 22.38], [1.17, 10.82, 22.1], [4.61, 10.86, 22.19], [5.21, 12.78, 22.01], [2.88, 11.64, 21.51], [4.59, 7.14, 21.45], [1.13, 7.15, 21.42], [1.78, 8.99, 21.39], [6.3, 7.94, 20.98], [0.35, 11.7, 20.53], [4.81, 10.65, 20.25]], "largest_force_eV_per_A": 0.052}, "notes_on_the_results": {"warnings": ["MoTe₂ has few states at its Fermi level, which its faces, strain or doping can therefore move, and it's calculated without spin–orbit coupling."]}, "run_times": ["structure search with the learned potential PET-MAD and D3 (216 atoms): 663 s on 16 vCPUs (AMD EPYC).", "r²SCAN+rVV10 relaxation of a slab in our DFT code, 9 runs (72 to 216 atoms): 59 to 3,746 s each on 16 vCPUs (AMD EPYC, Intel Xeon).", "r²SCAN+rVV10 single point of a slab in our DFT code, 3 runs (216 atoms): 520 to 598 s each on 60 vCPUs (Intel Xeon).", "r²SCAN+rVV10 single point of a slab in our DFT code, 4 runs (72 to 144 atoms): 69 to 341 s each on 16 vCPUs (AMD EPYC, Intel Xeon)."]}